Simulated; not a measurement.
{"formula": "CaCo(CO3)2", "space_group": "R-3", "property": "effective masses", "method": {"name": "r²SCAN+U without spin–orbit coupling or phonons, as the bare bands' conductivity masses, averaged over each edge's carriers at 300 K", "program": "The DFT code and BoltzTraP2 26.3.1"}, "notes": ["A carrier's mass is the harmonic mean over directions.", "The distance to the next band is the least at one k-point, among the states within 0.1 eV of the edge.", "The masses are averaged over magnetic domains.", "The moments are held in their order, which a real crystal may have lost at 300 K. Another order, even of nearly the same energy, can halve or double a heavy mass.", "These masses can depend strongly on the U, and with the same U two codes differed by a quarter in one of our tests. Real carriers in such a crystal may hop as small polarons, which are left out.", "The remaining notes are on the crystal's structure and ground state.", "In our tests on oxides, the gap in r²SCAN with a U missed measured ones by 0.5 eV on average, and was about as often too wide as too narrow.", "r²SCAN+U can choose the wrong magnetic order, or give one to a crystal that really has none."], "caution": "Some of these results are doubtful; see the notes after them.", "values": {"electron_mass_mₑ": 8.4, "electron_masses_by_direction_mₑ": {"in the ab plane": 7.8, "along c": 10}, "electron_density_of_states_mass_mₑ": 6.4, "effective_density_of_conduction_states_at_300_K_per_cm3": 4e+20, "distance_to_the_next_conduction_band_of_its_spin_eV": 0.87, "hole_mass_mₑ": 3.2, "hole_masses_by_direction_mₑ": {"in the ab plane": 2.4, "along c": 9.1}, "hole_density_of_states_mass_mₑ": 6.1, "effective_density_of_valence_states_at_300_K_per_cm3": 3.8e+20, "distance_to_the_next_valence_band_of_its_spin_eV": 0.0}, "structure": {"cell": {"a": 4.83, "c": 15.932}, "sites": [["Ca", "3a", 0, 0, 0], ["Co", "3b", 0, 0, 0.5], ["C", "6c", 0, 0, 0.2423], ["O", "18f", 0.0244, 0.2775, 0.2434]], "relaxed_in": "r²SCAN+U (U = 2.3 eV on Co)", "starting_structure": "a calculated one from the Alexandria database"}, "ground_state": {"method": "r²SCAN+U", "program": "dft", "energy_above_hull_meV_per_atom": 3, "magnetic_order": "antiferromagnetic"}, "notes_on_the_results": {"notes": ["The magnetic cell is twice as large as the crystal's primitive cell. That folds the bands, so the next band can be the same one, brought from another wavevector."], "on_the_method": {"known_error": "We have no test on magnets or on bands as narrow as its electrons' and holes', whose masses depend strongly on the functional and the U, and whose real carriers often hop as small polarons."}}, "run_times": {"this_property": ["r²SCAN+U single point with band energies, 5 runs (20 atoms, 256 k-points, spin-polarised): from 42 s (bands at 218 k-points) to 77 s (bands at 320 k-points) on 16 vCPUs (AMD EPYC), summing to 4.6 min.", "BoltzTraP2, band interpolation and Boltzmann transport (20 atoms, 10 bands, 619 irreducible k-points): 17 s on 4 vCPUs (AMD EPYC).", "Together these used 74 vCPU-minutes."]}}